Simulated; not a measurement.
{"formula": "Sr3AuZn3", "space_group": "C2/m", "property": "relaxed structure and formation energy", "method": {"name": "r²SCAN", "program": "dft", "known_error": "On alloys and other crystals with few anions or none in our tests, it missed measured formation enthalpies by 0.05 eV per atom and volumes by 1.5% on average. Its competing phases and elements may have used any of our builds. Put on one zero, their energies agreed within 0.13 meV per atom in nine of ten, but about one magnetic run in fifty ended in another state."}, "notes": ["A learned potential took the relaxation's first steps, and DFT finished it. No distortion of lower symmetry was looked for, except any that an order of spins or orbitals brings, so the crystal may be unstable against one.", "The values with spin–orbit coupling rest on a further run, with no atom moved. All the others leave it out.", "The hull is built from a list of measured and predicted phases of these elements, in the same method. Most of those were relaxed by a learned potential and then loosely by DFT, which in a few left the potential's cell as it was.", "In our tests the cohesive energies of 22 transition metals missed by 0.4 eV per atom on average, and a compound carries its elements' errors in proportion.", "The states at the Fermi level are averaged over about 0.1 eV.", "A label such as Sr1 counts that element's sites, in the structure's order.", "The formation energy is relative to fcc Sr (ferromagnetic in r²SCAN, unlike the real metal; the moments lower that metal by about 8 meV per Sr atom), fcc Au and hcp Zn.", "Our list of phases has no other structure of this formula, so none was compared."], "values": {"formation_energy_eV_per_atom": -0.375, "energy_above_hull_meV_per_atom": 30, "cohesive_energy_eV_per_atom": 2.26, "band_gap_eV": 0.0, "states_at_fermi_level_per_eV_per_atom": 0.69, "unenhanced_sommerfeld_coefficient_mJ_per_K2_per_mol_of_atoms": 1.63, "density_g_per_cm3": 5.45, "volume_Å3_per_atom": 28.53, "magnetic_order": "none", "formation_energy_with_spin_orbit_eV_per_atom": -0.381, "band_gap_with_spin_orbit_eV": 0.0, "states_at_fermi_level_with_spin_orbit_per_eV_per_atom": 0.69, "dimensions_of_bonding": 3, "is_polar": false, "nearest_neighbours_Å": {"Zn–Zn": 2.55, "Au–Zn": 2.64, "Sr–Zn": 3.23, "Sr–Au": 3.28}, "neighbours": {"Sr1": "6 Zn at 3.23 to 3.46 Å, 2 Au at 3.28 Å and 6 Sr at 4.06 to 4.29 Å", "Sr2": "7 Zn at 3.24 to 3.51 Å and 6 Sr at 4.04 to 4.12 Å", "Sr3": "4 Au (2 at 3.31, 1 at 3.42 and 1 at 3.46 Å) and 7 Zn at 3.35 to 3.54 Å", "Au": "3 Zn (2 at 2.64 and 1 at 2.67 Å) and 6 Sr at 3.28 to 3.46 Å", "Zn1": "1 Zn at 2.55 Å, 2 Au at 2.64 Å and 6 Sr at 3.23 to 3.44 Å", "Zn2": "1 Zn at 2.66 Å, 1 Au at 2.67 Å (Zn–Zn–Au 116°) and 7 Sr at 3.28 to 3.54 Å", "Zn3": "2 Zn at 2.66 and 2.69 Å (121° apart) and 7 Sr at 3.24 to 3.51 Å"}, "lowest_mixture_of_other_formulas": [{"formula": "SrZn2", "space_group": "Imma", "share_of_atoms": 0.643, "formation_energy_eV_per_atom": -0.246, "structure_is_from": "the Materials Project"}, {"formula": "Sr3Au2", "space_group": "R-3", "share_of_atoms": 0.357, "formation_energy_eV_per_atom": -0.693, "structure_is_from": "the Materials Project"}], "energy_above_that_mixture_meV_per_atom": 30}, "structure": {"cell": {"a": 11.672, "b": 4.51, "c": 16.116, "beta": 109.71}, "sites": [["Sr", "4i", 0.0418, 0, 0.2703], ["Sr", "4i", 0.1777, 0, 0.5758], ["Sr", "4i", 0.3177, 0, 0.9002], ["Au", "4i", 0.3991, 0, 0.1247], ["Zn", "4i", 0.0527, 0, 0.9424], ["Zn", "4i", 0.3381, 0, 0.2701], ["Zn", "4i", 0.4792, 0, 0.5771]], "relaxed_in": "r²SCAN", "before_relaxation": {"source": "a calculated one from the Alexandria database", "space_group": "C2/m", "cell": {"a": 11.728, "b": 4.587, "c": 16.175, "beta": 110.15}, "sites": [["Sr", "4i", 0.0403, 0, 0.271], ["Sr", "4i", 0.1783, 0, 0.5757], ["Sr", "4i", 0.3198, 0, 0.8994], ["Au", "4i", 0.397, 0, 0.124], ["Zn", "4i", 0.0547, 0, 0.9429], ["Zn", "4i", 0.3337, 0, 0.2697], ["Zn", "4i", 0.4763, 0, 0.5769]]}}, "notes_on_the_results": {"notes": ["No lower state came from starting with parallel spins."]}, "run_times": {"relaxation_and_ground_state": ["The learned potential PET-MAD, first guess at the structure, which DFT may not use (14 atoms): 12 s on 4 vCPUs (AMD EPYC).", "r²SCAN single point (14 atoms, 25 k-points, spin-polarised): 66 s on 4 vCPUs (AMD EPYC).", "r²SCAN single point, 4 runs (14 atoms): from 8 s (108 k-points, light settings) to 21 s (108 k-points, spin-polarised, light settings) on 16 vCPUs (AMD EPYC), summing to 65 s.", "r²SCAN relaxation (14 atoms, 120 k-points, 5 steps): 20 s on 16 vCPUs (AMD EPYC).", "r²SCAN single point with band energies (14 atoms, 120 k-points, bands at 183 k-points): 38 s on 16 vCPUs (AMD EPYC).", "r²SCAN single point with density of states (14 atoms, 54 k-points, 432-point k-mesh for the density of states): 25 s on 16 vCPUs (AMD EPYC).", "r²SCAN+SOC single point with density of states (14 atoms, 54 k-points, 432-point k-mesh for the density of states): 81 s on 16 vCPUs (AMD EPYC).", "Together these used 66 vCPU-minutes."]}}